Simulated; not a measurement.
{"subject": "Segregation of Cl in place of Cu to the metastable form of the coincidence interface of Al-terminated θ-CuAl2(001) with N-terminated WC-type TaN(0001)", "series": ["Guests in place of Cu at the metastable form of the coincidence interface of Al-terminated θ-CuAl2(001) with N-terminated WC-type TaN(0001), in which the guest changes", "Cl in place of Cu at the interfaces of CuAl2 (θ phase), in which the other material or the faces that meet changes"], "method": "Plane-wave PAW r²SCAN, at a cutoff of 510 eV, with no spin–orbit coupling, zero-point energy or entropy. The periodic cell has 210 sites and one guest for every 1.08 nm² of the interface, 8.5 Å from its images. Its size is fixed, and its second interface, whose atoms are held, is 13.9 Å away across the CuAl2. The learned potential PET-MAD proposed forms at the interface from 41 starts. r²SCAN relaxed 8 of those forms, mostly the likeliest to be lowest. The perfect crystal, in a cell of 96 sites, was searched likewise. Throughout, the perfect crystal included, the guest replaces one Cu atom. It may prefer another sort of site, which isn't compared here. A guest beside a vacancy wasn't tried, and a large one may lie lower there. Nor was it tried on the sites of the TaN or inside that, where it may lie lower. Relaxations ran to 0.015 eV/Å, looser than the program's default, on 4 k-points with a Gaussian smearing of 0.25 eV. Each energy is a single point on 24 k-points, at a smearing of 0.15 eV, with a search for lower electronic states, extrapolated to no smearing. In those the program solves a few k-points and interpolates to the rest, which isn't its default, and the search's trials take a coarser mesh. The other cells' meshes are about as dense. The other methods are such single points on r²SCAN's lowest structures, scaled to their own volume of CuAl2: PBEsol (480 eV, lengths × 1.0011) and RPBE (480 eV, lengths × 1.0199). Neighbours are an element's atoms up to 1.25 times as far as its nearest. A Bader charge is left out where the program warned that the basins are ill-defined. A segregation energy is a form's energy less that of the guest's lowest form in the perfect crystal, so a negative one means that the interface binds it. Whether the guest would dissolve or precipitate isn't tested.", "known_errors": "In our tests on 6 cases at interfaces, twice the area moved the lowest segregation energy by 0.04 eV on average (8% of the mean size, and at most 0.11 eV), and the change in the work of separation by 0.07 eV on average (8% of the mean size, and at most 0.18 eV). Harder searches on other potentials found a form over 0.05 eV lower, in the bulk or at the interface, in none of 20 random cases, and on the faces in 4 of 20. None of those tests had a compound wire or SiO2. ", "lab_check": "Too few measurements could be compared to pass or fail our segregation energies at interfaces. Against the only one, a loosely measured enthalpy at Al's interface with Al₂O₃, r²SCAN bound the guest too weakly, by 57% of the measured size.", "clean_interface": {"method": "r²SCAN", "surface_cells_of_wire_and_partner": [3, 15], "angle_between_their_shortest_lattice_vectors_deg": 15.0, "wire_strain_percent": 0, "partner_principal_strains_percent": [0.1, -3.7], "wire_thickness_A": 13.9, "partner_thickness_A": 9.8, "wire_atoms_in_a_full_layer": 18, "wire_atoms_added_at_the_interface": 15, "wires_outer_layers": [{"atoms": 14, "spacing_from_the_partners_first_layer_A": 1.09}], "pairs_across_the_interface": {"Al-N": {"shortest_A": 1.87, "within_2.3_A": {"pairs_per_nm2": 38.9, "mean_A": 1.99}}, "Al-Ta": {"shortest_A": 2.94, "within_3.49_A": {"pairs_per_nm2": 38.9, "mean_A": 3.05}}, "Cu-N": {"shortest_A": 3.08}, "Cu-Ta": {"shortest_A": 4.49}}, "work_of_separation_J_m2": 5.51, "parted_face": "The faces keep the interface's own arrangement or number of atoms, so they aren't both perfect.", "work_of_adhesion_against_a_perfect_face_J_m2": 4.86, "work_of_parting_one_layer_within_the_wire_J_m2": 2.47, "found_by": "learned potentials' searches over translations and the number of the wire's formula units, with the lowest forms relaxed in r²SCAN. The orientation and termination were chosen, and the interface was kept sharp.", "antisites": "The clean interface already has Cu on or near sites of the crystal's Al (2.6 to 3.1 Å from the plane) and Al on a site of the crystal's Cu (3.6 Å from the plane). Sites here are named by their atoms in the clean cell. So a guest or vacancy in such an atom's place is really on the other sublattice, and its binding includes that antisite's removal, while the other element in its place restores the crystal's order."}, "doubts": ["Some of these results are doubtful; see the notes after them."], "in_the_perfect_crystal": [{"form": "off its site, with one Cu site left empty 2.8 Å away", "r²SCAN": {"site_without_the_guest": {"neighbours": "2 Cu at a mean 2.40 Å and 8 Al at a mean 2.56 Å", "Voronoi_volume_A3": 12.1}, "guest_off_that_site_A": 2.82, "guest_to_neighbours_A": {"Al": [2.3, 2.3, 2.41, 2.42], "Cu": [3.12, 3.12, 3.26, 3.68, 3.69, 3.85, 3.85, 3.86, 3.86]}, "guest_Voronoi_volume_A3": 16.5, "largest_move_of_the_host_A": 0.69}}], "at_the_interface": [{"form": "in place of Cu, 2.1 Å from the plane", "such_places_per_nm2": 0.93, "r²SCAN": {"site_without_the_guest": {"neighbours": "6 Al at a mean 2.60 Å and 3 Cu at a mean 2.66 Å", "Voronoi_volume_A3": 16.2}, "guest_off_that_site_A": 1.49, "guest_to_neighbours_A": {"Al": [2.37], "Cu": [2.46, 2.85], "N": [3.1, 3.22, 3.25]}, "guest_Voronoi_volume_A3": 19.2, "largest_move_of_the_host_A": 0.61, "guest_Bader_charge_e": -0.83, "segregation_energy_eV": -2.67}}, {"form": "in place of Cu, 1.9 Å from the plane (the roomiest site)", "such_places_per_nm2": 0.93, "r²SCAN": {"site_without_the_guest": {"neighbours": "7 Al at a mean 2.71 Å and 4 Cu at a mean 2.90 Å", "Voronoi_volume_A3": 16.6}, "guest_off_that_site_A": 1.13, "guest_to_neighbours_A": {"Al": [2.3, 2.34], "Cu": [2.85, 3.02, 3.11, 3.13], "N": [2.95, 2.98, 3.14]}, "guest_Voronoi_volume_A3": 19.2, "largest_move_of_the_host_A": 0.26, "guest_Bader_charge_e": -0.93, "segregation_energy_eV": -2.61}}, {"form": "in place of Cu, 2.1 Å from the plane", "such_places_per_nm2": 0.93, "r²SCAN": {"site_without_the_guest": {"neighbours": "1 Cu at a mean 2.46 Å and 8 Al at a mean 2.70 Å", "Voronoi_volume_A3": 14.8}, "guest_off_that_site_A": 0.66, "guest_to_neighbours_A": {"Al": [2.36, 2.38, 2.38, 2.94], "Cu": [2.6], "N": [3.0, 3.06, 3.07]}, "guest_Voronoi_volume_A3": 16.7, "largest_move_of_the_host_A": 0.27, "segregation_energy_eV": -1.91}}, {"form": "in place of Cu, 2.5 Å from the plane", "such_places_per_nm2": 0.93, "r²SCAN": {"site_without_the_guest": {"neighbours": "4 Cu at a mean 2.69 Å and 6 Al at a mean 2.56 Å", "Voronoi_volume_A3": 13.6}, "guest_off_that_site_A": 0.52, "guest_to_neighbours_A": {"Al": [2.31, 2.34, 2.5], "Cu": [2.49, 2.89, 3.07], "N": [3.01, 3.12, 3.13]}, "guest_Voronoi_volume_A3": 16.4, "largest_move_of_the_host_A": 0.38, "guest_Bader_charge_e": -1.03, "segregation_energy_eV": -1.47}}, {"form": "off its site, 1.8 Å from the plane, with one Cu site left empty 3.0 Å away", "such_places_per_nm2": 0.93, "r²SCAN": {"site_without_the_guest": {"neighbours": "7 Al at a mean 2.50 Å and 3 Cu at a mean 2.82 Å", "Voronoi_volume_A3": 13.2}, "guest_off_that_site_A": 2.99, "guest_to_neighbours_A": {"Cu": [2.26, 2.74], "Al": [2.33, 2.45], "N": [2.77, 2.86, 3.19]}, "guest_Voronoi_volume_A3": 17.0, "largest_move_of_the_host_A": 0.99, "guest_Bader_charge_e": -0.9, "segregation_energy_eV": -1.3}}, {"form": "in place of Cu, 2.1 Å from the plane (the tightest site)", "such_places_per_nm2": 0.93, "r²SCAN": {"site_without_the_guest": {"neighbours": "6 Al at a mean 2.53 Å, 3 Cu at a mean 2.50 Å and 1 N at a mean 3.08 Å", "Voronoi_volume_A3": 12.8}, "guest_off_that_site_A": 1.15, "guest_to_neighbours_A": {"Cu": [2.26, 2.35], "Al": [2.31, 2.33, 2.73], "N": [2.87, 3.19, 3.22]}, "guest_Voronoi_volume_A3": 15.1, "largest_move_of_the_host_A": 0.55, "segregation_energy_eV": -0.92}}], "lowest_form": {"segregation_energy_eV": {"r²SCAN": -2.67, "PBEsol": -2.72, "RPBE": -2.36}, "agreement": "The methods agree on the sign. In r²SCAN, PBEsol and RPBE the interface binds the guest. They span 0.36 eV, or 13% of the largest."}, "cohesion": {"method": "The cell is parted between its two materials by 13 Å of vacuum, with a dipole correction, and relaxed. The change in the work of separation is the guest's energy on the faces less that in its lowest form at the interface (Rice and Wang's measure), so a positive one strengthens it and a negative one embrittles it. This is ideal brittle parting, with no plasticity, and it matters only as far as the guest gathers there. r²SCAN relaxed 4 of the potential's forms on the faces. The two materials stay joined at the cell's second interface.", "lab_check": "This sort missed its lab check, of the sign of a guest's effect on adhesion. With the guest in the lowest form that counted on either face, r²SCAN (in some cases r²SCAN+rVV10) had the right sign in 12 of 13 cases where it lowers a measured adhesion, and in 6 of 11 where it raises one (3 of 11 before we found values on oxides' faces unsound, and stopped counting them). With the guest kept on the wire's face those were 9 of 13 and 9 of 11. Most of the measurements are loose, and a bare face can be far more reactive than a real one.", "doubts": ["Some of these results are doubtful; see the notes after them."], "with_the_guest_on_the_face_of_the_wire": {"form": "1.1 Å beyond the outermost plane of the face of CuAl2, with one Cu site left empty 2.9 Å away", "r²SCAN": {"site_without_the_guest": {"neighbours": "6 Al at a mean 2.59 Å and 3 Cu at a mean 2.63 Å"}, "guest_off_that_site_A": 2.88, "guest_to_neighbours_A": {"Al": [2.27, 2.47]}, "largest_move_of_the_host_A": 1.54, "guest_Bader_charge_e": -0.92, "change_in_work_function_eV": 0.06, "segregation_energy_eV": -3.99}, "change_in_work_of_separation_eV_per_guest": {"r²SCAN": -1.32, "PBEsol": -1.17, "RPBE": -1.33}, "at_this_coverage": {"r²SCAN": {"J_m2": -0.2, "percent_of_the_clean_work": -3.6}}, "agreement": "The methods agree on the sign. In r²SCAN, PBEsol and RPBE it lowers the work of this parting, which may not be the easiest. They span 0.16 eV, or 12% of the largest."}, "with_the_guest_on_the_face_of_the_other_material": "No form there counted, so there's no value, though that parting may be the easier one.", "notes_on_the_results": {"doubts": ["Relaxed again without the guest, the host of the form on the CuAl2 ends in another form, 0.28 eV below the clean parted cell in r²SCAN. The guest's energies there count from that host. If it takes that form only once the guest has gone, they're too high by as much.", "A form on the faces that relaxed about 0.3 eV lower isn't counted, since in it the guest and another defect lie apart.", "A form that counts on the faces moves three or more of the host's atoms by over 0.6 Å in this narrow cell, so its energy may depend on the coverage. ", "The host's moves on the faces count from a stored cell, which moves by up to 1.5 Å with no guest.", "The clean CuAl2 parts more easily within itself, so this isn't where the joint would break, and its own atoms may also gain by staying on the other face.", "So its faces are metastable, and the value of a guest that disturbs them is unsure by up to about 1.8 eV."]}}, "structure": {"about": "The lowest form at the interface, relaxed in r²SCAN, in Å, from the guest outwards. The interface is normal to z.", "cell": [[6.001, 6.001, 0.0], [-12.001, 6.001, 0.0], [1.547, -1.258, 23.651]], "atoms": "Cl 0.00 0.00 0.00; Al -1.35 -1.27 -1.47; Cu 1.95 -1.01 -1.12; Cu 1.58 1.59 -1.76; Al -1.80 -1.93 1.54; N -0.30 -1.54 2.68; Al 0.84 -2.67 1.58; Al -2.64 0.94 1.58; N -1.14 1.39 2.67; N 1.79 0.55 2.65; Al 2.92 -0.58 1.54; Al -0.69 2.88 1.60; Al 2.17 2.07 1.53; Al 0.74 -0.50 -3.25; Cu -3.33 -0.03 -0.57; Cu -0.62 -3.31 -0.39; Al -2.39 2.41 -0.73; Al 0.38 3.48 -0.68; Cu 3.52 0.83 -0.42; Al -0.56 2.52 -3.00; Al -2.56 0.67 -2.96; N -3.05 -0.69 2.60; Cu -3.16 -2.59 -0.41; Al 1.90 -3.67 -0.72; N 2.50 -2.23 2.57; Ta -1.46 -0.26 4.04; N 0.94 3.33 2.61; Ta 1.30 -1.04 4.04; Ta 0.52 1.72 4.04; Cu -1.45 -1.40 -4.01; Al -0.39 -3.51 -2.86; Al 3.53 0.47 -2.93; Al 4.21 -1.74 -0.73; Al 2.61 -2.43 -3.06; Cu 1.51 1.61 -4.19; Al -4.56 -1.16 1.47; N 0.53 -4.29 2.63; N -3.90 2.14 2.54; Al -3.57 -2.35 -2.92; Ta -0.68 -3.07 4.11; Cu -1.52 4.66 -1.73; Al 3.67 -3.38 1.49; N -1.88 4.16 2.52; N 3.73 2.52 2.67; Cu -4.65 1.66 -1.79; N 4.54 -0.27 2.63; Ta -2.29 2.55 4.06; Al 4.90 1.34 1.59; Al -0.54 0.63 -5.29; Al -3.50 3.78 1.46; Ta 3.32 0.94 4.10; N -0.29 -1.45 5.51; N -1.09 1.35 5.49; Cu -5.75 -0.11 -0.37; N 1.71 0.55 5.51; Ta -3.48 -2.27 4.09; Al -3.49 3.63 -3.00; Al 0.59 -2.37 -5.35; Al -5.48 1.72 1.44; Ta -4.28 0.54 4.06; Ta 2.12 -3.85 4.07; Al 2.52 -0.41 -5.43; Al 6.02 0.33 -0.67; Ta 4.11 -1.86 4.07; Al 5.70 -1.46 1.54; Ta -0.28 4.55 4.06; Al -5.48 -0.40 -2.93; Cu 1.54 -4.40 -4.13; Al -2.39 2.48 -5.26; Al -3.48 -0.49 -5.26; N -3.08 -0.65 5.51; Cu 4.53 -1.39 -4.24; Al -5.08 3.77 -0.75; Cu -1.45 4.61 -4.17; Cu -4.52 1.61 -4.23; N -5.88 0.14 2.62; N 2.51 -2.25 5.50; Al 0.59 3.65 -5.31; N 0.91 3.34 5.51; N 3.33 -5.04 2.57; N 5.32 -3.07 2.58; Al 3.56 2.58 -5.15; N -2.29 -3.45 5.54; Cu -1.46 -1.57 -6.58; N 0.53 -4.26 5.52; Cu 1.56 1.70 -6.61; N -3.89 2.14 5.49; N 4.52 -0.26 5.51; Ta -1.49 -0.25 6.97; N -1.88 4.15 5.49; Ta 1.31 -1.05 6.97; Ta 0.51 1.74 6.98; Al 6.57 -0.53 -3.10; Ta -5.08 3.33 4.05; Al 3.63 -3.39 -5.40; Ta 6.13 0.13 4.09; Ta -3.08 5.35 4.05; Al 0.59 -0.42 -7.43; Al -7.38 1.54 -0.81; Al 5.45 0.75 -5.24; Al -7.48 -0.24 1.45; Ta -0.68 -3.05 6.99; Al -6.53 2.69 -3.07; Ta -2.28 2.54 6.96; Ta 3.31 0.94 6.98; N 7.32 -1.06 2.59; Al -2.25 0.62 -7.51; Al 7.72 0.55 1.53; Cu 1.61 -4.29 -6.57; N -5.88 0.14 5.49; Cu -1.39 4.53 -6.56; Cu -4.41 1.44 -6.63; Ta -3.48 -2.26 6.99; N 3.32 -5.06 5.49; Ta -4.28 0.54 6.96; Cu 4.51 -1.21 -6.76; N 5.31 -3.06 5.49; Ta 2.12 -3.86 6.97; Ta -7.08 1.34 4.05; Ta 4.11 -1.86 6.96; Al -3.55 5.47 -5.23; Al -6.47 0.61 -5.35; Al -0.21 2.87 -8.03; N -0.29 -1.45 8.41; N -1.09 1.35 8.41; Al -5.54 3.54 -5.54; N 1.70 0.55 8.42; Al 3.83 1.15 -7.63; Cu 8.61 -0.25 -0.59; Al 2.62 -2.44 -7.97; Al -3.60 -2.21 -7.69; Al -3.46 3.55 -7.45; Al -0.01 -3.24 -8.36; N -3.09 -0.65 8.41; N 2.51 -2.26 8.39; Al -8.54 0.63 -2.98; N 0.92 3.33 8.42; N 7.32 -1.06 5.49; Ta 6.12 0.14 6.96; Cu 1.73 1.52 -9.08; N -2.29 -3.45 8.42; Cu -1.72 -1.47 -9.14; N 0.52 -4.25 8.39; Cu -0.63 0.68 -9.40; N -3.89 2.15 8.37; Ta -6.28 -1.46 6.96; N 4.51 -0.26 8.38; N -1.90 4.16 8.37; Cu 1.07 -1.23 -9.54; Ta 4.92 -4.66 6.95; Al -5.57 -0.24 -8.10; Ta -1.48 -0.25 9.89; Ta 1.30 -1.05 9.87; Al 6.82 -0.42 -7.35; Ta 0.51 1.74 9.94; Cu 3.44 -0.56 -9.50; Ta 6.92 -2.66 6.94; Al -2.39 2.38 -9.62; N -5.89 0.14 8.38; N 3.31 -5.05 8.39; Cu -1.68 4.80 -9.01; N 5.30 -3.05 8.37; Ta -0.70 -3.07 9.89; Cu -4.81 1.99 -9.05; Cu 2.04 -4.77 -9.06; Ta -2.32 2.59 9.85; Ta 3.32 0.96 9.89; Al 5.35 -2.35 -8.74; Ta -3.47 -2.27 9.92; Ta -4.32 0.56 9.87; Ta 2.13 -3.88 9.88; Ta 4.12 -1.85 9.85; Cu -0.12 2.72 -10.63; Cu 5.70 0.32 -9.37; Al -8.28 0.70 -7.34; N 7.31 -1.05 8.36; Ta 8.92 -0.66 6.96; N -1.20 1.38 11.20; N -0.26 -1.50 11.25; Al -3.00 0.07 -10.97; Al 2.37 3.47 -10.58; N 1.76 0.52 11.23; Al 1.42 0.69 -11.37; Al -0.68 -1.47 -11.38; Ta 6.10 0.15 9.81; Al -4.17 4.74 -9.70; Ta -6.29 -1.48 9.84; N 0.92 3.40 11.23; N 2.52 -2.26 11.29; Al 2.27 -2.19 -11.39; N -3.07 -0.63 11.45; N -2.28 -3.44 11.23; Ta 4.95 -4.66 9.85; Cu -7.30 1.35 -9.43; N 0.51 -4.30 11.28; N -1.91 4.21 11.18; N -3.96 2.21 11.22; N 4.53 -0.25 11.24; Cu -2.26 4.19 -11.25; Al 4.56 1.38 -11.26; Ta 6.89 -2.65 9.79; Al -4.36 2.42 -11.42; Al 5.35 -1.37 -11.30; N -5.91 0.07 11.26; N 5.33 -3.06 11.22; N 3.39 -5.02 11.28; Al -6.28 0.15 -11.34; Ta 8.87 -0.64 9.89; N 7.22 -1.05 11.20; Al -9.11 0.97 -11.40"}, "notes_on_the_results": {"doubts": ["The clean interface is only metastable. "]}, "run_times": ["relaxations with the learned potential PET-MAD, which propose the guest's sites, 3 runs (96 to 210 atoms): 146 to 1,301 s each on 16 vCPUs (AMD EPYC).", "r²SCAN relaxation, 7 runs (96 atoms): 94 to 353 s each on 8 vCPUs (AMD EPYC, Intel Xeon).", "r²SCAN single point, with a search for lower electronic states, in the DFT code, 2 runs (96 atoms): 359 to 834 s each on 8 vCPUs (AMD EPYC, Intel Xeon).", "PBEsol stresses of the perfect crystal, for its lattice, in the DFT code (6 atoms): 51 s on 16 vCPUs (AMD EPYC).", "PBEsol single point, with a search for lower electronic states, in the DFT code, 2 runs (96 atoms): 186 to 325 s each on 8 vCPUs (Intel Xeon).", "RPBE stresses of the perfect crystal, for its lattice, in the DFT code (6 atoms): 49 s on 16 vCPUs (AMD EPYC).", "RPBE single point, with a search for lower electronic states, in the DFT code, 2 runs (96 atoms): 235 to 282 s each on 8 vCPUs (AMD EPYC, Intel Xeon).", "r²SCAN relaxation, 13 runs (210 atoms): 265 to 1,259 s each on 16 vCPUs (AMD EPYC, Intel Xeon).", "r²SCAN single point, with a search for lower electronic states, in the DFT code (210 atoms): 1,476 s on 16 vCPUs (AMD EPYC).", "r²SCAN relaxation, 9 runs (210 atoms): 22 to 66 s each on one H100.", "r²SCAN single point, with a search for lower electronic states, in the DFT code, 10 runs (210 atoms): 59 to 162 s each on one H100.", "PBEsol single point, with a search for lower electronic states, in the DFT code, 5 runs (210 atoms): 32 to 68 s each on one H100.", "PBEsol single point, with a search for lower electronic states, in the DFT code, 2 runs (210 atoms): 39 to 62 s each on one H200.", "RPBE single point, with a search for lower electronic states, in the DFT code, 5 runs (210 atoms): 32 to 74 s each on one H100.", "RPBE single point, with a search for lower electronic states, in the DFT code, 2 runs (210 atoms): 31 to 64 s each on one H200.", "r²SCAN relaxation (210 atoms): 38 s on one H200.", "r²SCAN single point, with a search for lower electronic states, in the DFT code (210 atoms): 153 s on one H200."]}